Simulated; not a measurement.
{"formula": "LaAg", "space_group": "Pm-3m", "property": "the elastic constants, and the bulk, shear and Young's moduli", "method": {"name": "small strains, starting from the crystal as relaxed in AM05", "program": "VASP 6.6.1", "run_in": "AM05", "as_run": ["VASP strained the relaxed crystal, in AM05."], "in_general": "The cell is strained slightly along each independent direction, its atoms are relaxed, and the elastic constants are read from the stresses, in the ground state's own method and magnetic order. The moduli are Hill's means for a dense polycrystal at 0 K. They say how a perfect crystal gives at first, and nothing of when it yields or breaks. Our DFT code, VASP or ABINIT gives the forces and stresses, and our own scripts fit the constants to them. Outside our DFT code they also relax the atoms, and they correct VASP's stress for its cutoff."}, "notes": ["VASP strained the relaxed crystal, in AM05."], "caution": "Some of these results are doubtful; see the notes after them.", "values": {"bulk_modulus_in_GPa": 55, "shear_modulus_in_GPa": 15, "Young's_modulus_in_GPa": 41}, "structure": {"cell": {"a": 3.762}, "sites": [["La", "1a", 0, 0, 0], ["Ag", "1b", 0.5, 0.5, 0.5]], "relaxed_in": "AM05", "starting_structure": "a calculated one from the Materials Project"}, "notes_on_the_results": {"notes": ["Elastic constants in GPa (atoms relaxed under strains of about 2%): C₁₁ = 65.3, C₁₂ = 50.3, C₄₄ = 23.6.", "A polycrystal, by Hill's mean: bulk modulus 55.3 GPa, shear modulus 14.9 GPa, Young's modulus 41.1 GPa, Poisson's ratio 0.38. The crystal is so anisotropic that the mean is only a rough guide, since Reuss's and Voigt's bounds put the shear modulus between 12.7 and 17.2 GPa."]}, "run_times": {"this_calculation": ["The learned potential PET-OMat, finite-difference Hessian to precondition DFT's relaxation, 2 runs (2 atoms): 1 s each on 4 vCPUs (Intel Xeon).", "VASP, AM05 relaxation in a fixed cell for the elastic constants, 2 runs (2 atoms, 22×22×22 k-mesh, 1 step): 4.8 to 6.0 min each on 16 vCPUs.", "Together these used 2.9 vCPU-hours."]}}